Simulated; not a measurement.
{"formula": "LiCa2Fe2N3", "space_group": "C2/c", "property": "orbital make-up of the electronic states", "method": {"name": "r²SCAN, with Löwdin's projections of the states", "program": "our DFT code", "known_error": "In our tests on 61 crystals, our DFT code and VASP agreed within 0.05 eV on a centre and 1 point on a share nine times in ten, but another choice of orbitals often changes a share by 10 to 60% of itself, and typically moves a centre by 0.1 eV, or by 0.3 for an early metal's d and 0.7 for a metal's p."}, "notes": ["Our DFT code projects the states on free atoms' orbitals, made orthogonal by Löwdin's method, and our own script averages over energy, so counts and shares are approximate.", "A shell's centre is the mean energy of the middle 80% of its filled states, over all its element's atoms, and its marks are the means around their 10% and 90% points. Its count includes its share of the bonds, so a formally empty shell has one too.", "What a shell has below the lowest energy that is counted, as in the 2s bands of N, O and F, is left out, so its count can be short.", "Energies are from the valence-band top, and states are counted down to −12 eV. A shell may have gaps between its marks, so its centre is a mean and needn't be a level. Weight in a distant band can pull a mark far out, and the centre too.", "The shares of the highest filled and the lowest empty state are means over any states that are degenerate with them. Those within 0.3 eV can differ, since a flatter band nearby can outweigh that state.", "The rest of the states lies in shells that aren't named, such as most elements' outer s, or in no orbital, as between the atoms. Most metals' empty p shells aren't projected on, so their neighbours' counts and shares take in part of that weight.", "The empty d shell of Ca is projected on for the shares, and not for the counts.", "The d shell of Ca is wide enough to take in part of the neighbours' states, so its weight in the filled states can be too high.", "The remaining notes are on the crystal's structure and ground state.", "r²SCAN can choose the wrong magnetic order, or give one to a crystal that really has none."], "caution": "The crystal's structure or ground state is in some doubt; see the notes after the results.", "values": {"filled_shells": {"Fe 3d": {"electrons_per_atom": 6.4, "centre_eV": -3.09, "lower_mark_eV": -5.3, "upper_mark_eV": -1.1}, "N 2p": {"electrons_per_atom": 4.5, "centre_eV": -3.63, "lower_mark_eV": -5.4, "upper_mark_eV": -1.4}}, "shares_within_0.3_eV_of_the_valence_band_top_percent": {"N 2p": 42, "Fe 3d": 36, "Ca 3d": 12, "the rest": 10}, "shares_within_0.3_eV_of_the_conduction_band_bottom_percent": {"Fe 3d": 31, "Ca 3d": 29, "N 2p": 13, "the rest": 27}, "shares_of_the_highest_filled_state_percent": {"N 2p": 44, "Fe 3d": 28, "Ca 3d": 16, "the rest": 12}, "shares_of_the_lowest_empty_state_percent": {"Ca 3d": 33, "Fe 3d": 21, "N 2p": 13, "the rest": 32}}, "structure": {"cell": {"a": 6.281, "b": 10.994, "c": 6.323, "beta": 94.3}, "sites": [["Li", "4e", 0, 0.1841, 0.25], ["Ca", "8f", 0.2436, 0.0624, 0.9006], ["Fe", "8f", 0.1267, 0.2973, 0.6069], ["N", "4e", 0, 0.5782, 0.25], ["N", "8f", 0.1378, 0.1335, 0.527]], "relaxed_in": "r²SCAN", "starting_structure": "a calculated one from the Open Quantum Materials Database"}, "ground_state": {"method": "r²SCAN", "program": "our DFT code", "energy_above_hull_meV_per_atom": 0, "magnetic_order": "antiferromagnetic"}, "notes_on_the_results": {"notes": ["The remaining notes are on the crystal's structure and ground state.", "Without a U, the gap in r²SCAN of a compound with moments on an open d shell can be several times too narrow."]}, "run_times": {"this_property": ["Our DFT code, r²SCAN single point with density of states, 2 runs (16 atoms, 180 k-points, 900-point k-mesh for the density of states, spin-polarised): 3.1 to 3.8 min each on 16 vCPUs (Intel Xeon).", "Of these, the runs added for the analysis of the shells (methods run: r²SCAN) used 49 vCPU-minutes.", "Of these, the runs added for the analysis of the band edges (methods run: r²SCAN) used 61 vCPU-minutes.", "A calculation may also rest on runs that weren't added for it."]}}